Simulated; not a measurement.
{"formula": "C7H8N2O", "space_group": "P2_1", "property": "relaxed structure and formation energy", "method": {"name": "r²SCAN+rVV10", "program": "dft", "known_error": "On molecular and organic crystals with hydrogen in our tests, none with a Hubbard U, it put 14 formation energies 0.1 eV per atom below their measured enthalpies, and made volumes 5% too small, on average. Its competing phases and elements may have used any of our builds. Put on one zero, their energies agreed within 0.13 meV per atom in nine of ten, but about one magnetic run in fifty ended in another state."}, "notes": ["A learned potential took the relaxation's first steps, and DFT finished it. No distortion of lower symmetry was looked for, except any that an order of spins or orbitals brings, so the crystal may be unstable against one.", "The hull is built from a list of measured and predicted phases of these elements, in the same method. Most of those were relaxed by a learned potential and then loosely by DFT, which in a few left the potential's cell as it was.", "The formation energy leaves out zero-point energy, which matters with so much hydrogen, and in our tests those of compounds rich in N–H bonds lay 0.06 to 0.19 eV per atom below their measured enthalpies.", "The cohesive energy is relative to free atoms, and not to free molecules.", "An organic compound can lie far above the hull and still keep, since its bonds change only over high barriers.", "The groups are judged by their atoms' distances, and leave out bonds to metals.", "A label such as C1 counts that element's sites, in the structure's order.", "The formation energy is relative to graphite, H₂ molecules, O₂ molecules and N₂ molecules.", "Our list of phases has no other structure of this formula, so none was compared.", "In a crystal of molecules, the gap in r²SCAN+rVV10 was typically 35 to 45% narrower than by G₀W₀ in our tests."], "values": {"formation_energy_eV_per_atom": -0.216, "energy_above_hull_meV_per_atom": 128, "cohesive_energy_eV_per_atom": 4.94, "band_gap_eV": 3.86, "gap_is_direct": false, "least_direct_gap_eV": 4.02, "density_g_per_cm3": 1.41, "volume_Å3_per_atom": 8.93, "magnetic_order": "none", "covalent_groups_of_non_metals_per_formula_unit": {"C7H8N2O": 1}, "dimensions_of_bonding": 0, "is_polar": true, "nearest_neighbours_Å": {"H–N": 1.01, "C–H": 1.08, "C–O": 1.25, "C–C": 1.39}, "neighbours": {"C1, C2, C3, C6 and C7": "1 H at 1.08 to 1.09 Å and 2 C at 1.39 to 1.40 Å (C–C–C 119 to 121°)", "C4": "1 O at 1.25 Å and 2 N at 1.34 and 1.36 Å", "C5": "2 C at 1.39 and 1.40 Å and 1 N at 1.41 Å", "H1, H2, H3, H6 and H8": "1 C at 1.08 to 1.09 Å", "H4, H5 and H7": "1 N at 1.01 to 1.02 Å, facing 1 O at 1.89 to 1.99 Å (N–H···O 145 to 171°)", "O": "1 C at 1.25 Å", "N1": "2 H at 1.01 and 1.02 Å (120° apart) and 1 C at 1.34 Å", "N2": "1 H at 1.02 Å and 2 C at 1.36 and 1.41 Å (C–N–C 125°)"}, "lowest_mixture_of_other_formulas": [{"formula": "NH3·H2O", "space_group": "Pbca", "share_of_atoms": 0.389, "formation_energy_eV_per_atom": -0.675}, {"formula": "C", "share_of_atoms": 0.389}, {"formula": "NH3", "space_group": "P2_13", "share_of_atoms": 0.222, "formation_energy_eV_per_atom": -0.365, "structure_is_from": "the Materials Project"}], "energy_above_that_mixture_meV_per_atom": 128}, "measured": ["Measured at 100 K: a = 4.634 Å, b = 5.292 Å, c = 13.943 Å and β = 95.57° (CrystEngComm, 2013; COD 7209248). The relaxed volume is 5.5% smaller. In the measured cell, the relaxed fractional coordinates put every atom but H within 0.15 Å of its measured place, and every H within 0.22 Å. A measured place of H is often rough, above all where it was found with X-rays, which hardly see H and put it too near the atom that it is bonded to.", "Measured: volume 9.45 Å³/atom (100 K, diffraction)."], "structure": {"cell": {"a": 4.595, "b": 5.164, "c": 13.607, "beta": 95.19}, "sites": [["C", "2a", 0.0246, 0.0065, 0.1995], ["C", "2a", 0.0568, 0.3414, 0.7273], ["C", "2a", 0.1189, 0.5, 0.895], ["C", "2a", 0.21, 0.8656, 0.6078], ["C", "2a", 0.2835, 0.1646, 0.7487], ["C", "2a", 0.346, 0.3248, 0.9159], ["C", "2a", 0.427, 0.157, 0.8435], ["H", "2a", 0.0514, 0.8526, 0.3466], ["H", "2a", 0.0537, 0.6298, 0.9517], ["H", "2a", 0.2027, 0.1411, 0.2169], ["H", "2a", 0.2331, 0.5988, 0.4986], ["H", "2a", 0.3976, 0.4703, 0.3222], ["H", "2a", 0.3939, 0.5219, 0.1406], ["H", "2a", 0.428, 0.2039, 0.4455], ["H", "2a", 0.4621, 0.318, 0.9888], ["O", "2a", 0.0629, 0.3787, 0.3984], ["N", "2a", 0.3513, 0.7178, 0.5463], ["N", "2a", 0.3833, 0.001, 0.6764]], "relaxed_in": "r²SCAN+rVV10", "before_relaxation": {"source": "a measured one from the Crystallography Open Database", "space_group": "P2_1", "cell": {"a": 4.634, "b": 5.292, "c": 13.943, "beta": 95.57}, "sites": [["C", "2a", 0.0154, 0, 0.1995], ["C", "2a", 0.0674, 0.3443, 0.7271], ["C", "2a", 0.1182, 0.4779, 0.8946], ["C", "2a", 0.2083, 0.8775, 0.6078], ["C", "2a", 0.2835, 0.1619, 0.7481], ["C", "2a", 0.3344, 0.2969, 0.915], ["C", "2a", 0.4159, 0.1386, 0.8422], ["H", "2a", 0.0266, 0.8705, 0.3463], ["H", "2a", 0.0564, 0.5895, 0.9544], ["H", "2a", 0.1768, 0.145, 0.2171], ["H", "2a", 0.2247, 0.6207, 0.5008], ["H", "2a", 0.403, 0.4818, 0.3312], ["H", "2a", 0.4263, 0.4909, 0.1403], ["H", "2a", 0.4353, 0.2242, 0.4487], ["H", "2a", 0.4385, 0.29, 0.9877], ["O", "2a", 0.0625, 0.3906, 0.3976], ["N", "2a", 0.3465, 0.7361, 0.5459], ["N", "2a", 0.3839, 0.0067, 0.6753]]}}, "notes_on_the_results": {"notes": ["Its volume ends 6% smaller than in the measured structure from which it began. The calculation leaves out thermal and zero-point expansion.", "The strongest bonds, judged by their lengths, form separate C₇H₈ON₂ groups, and the shortest contact between those is H–O at 1.89 Å. Between atoms other than H it is O–N at 2.85 Å.", "No moments survive from a start with parallel spins.", "The band gap is indirect, from the zone-boundary point k = (0.5, 0.5, −0.5) to Γ. The least direct gap lies at Γ. Here k is in the reciprocal axes of the conventional cell."]}, "run_times": {"relaxation_and_ground_state": ["The learned potential PET-MAD, first guess at the structure, which DFT may not use (36 atoms): 22 s on 4 vCPUs (AMD EPYC).", "r²SCAN+rVV10 single point (36 atoms, 30 k-points, spin-polarised): 12 s on 16 vCPUs (AMD EPYC).", "r²SCAN+rVV10 relaxation, 2 runs (36 atoms): 15 s (112 k-points, 2 steps) and 23 s (30 k-points, 12 steps) on 16 vCPUs (AMD EPYC).", "r²SCAN+rVV10 single point with band energies, 3 runs (36 atoms, 36 k-points): from 10 s (bands at 15 k-points) to 14 s (bands at 69 k-points) on 16 vCPUs (AMD EPYC), summing to 35 s.", "Together these used 24 vCPU-minutes."]}}